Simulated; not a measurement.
{"formula": "CdCO3", "space_group": "R-3c", "property": "the elastic constants, and the bulk, shear and Young's moduli", "method": {"name": "small strains, starting from the crystal as relaxed in PBEsol", "program": "our DFT code", "run_in": "PBEsol", "as_run": ["Our DFT code strained the relaxed crystal, in PBEsol."], "by_quantity": ["bulk modulus: PBEsol, Hill's mean"], "in_general": "The cell is strained slightly along each independent direction, its atoms are relaxed, and the elastic constants are read from the stresses, in the ground state's own method and magnetic order. The moduli are Hill's means for a dense polycrystal at 0 K. They say how a perfect crystal gives at first, and nothing of when it yields or breaks. Our DFT code, VASP or ABINIT gives the forces and stresses, and our own scripts fit the constants to them. Outside our DFT code they also relax the atoms, and they correct VASP's stress for its cutoff."}, "notes": ["Our DFT code strained the relaxed crystal, in PBEsol."], "values": {"bulk_modulus_in_GPa": 103, "shear_modulus_in_GPa": 35, "Young's_modulus_in_GPa": 93}, "structure": {"cell": {"a": 4.942, "c": 16.185}, "sites": [["Cd", "6b", 0, 0, 0], ["C", "6a", 0, 0, 0.25], ["O", "18e", 0.261, 0, 0.25]], "relaxed_in": "PBEsol", "starting_structure": "a measured one from the Crystallography Open Database"}, "notes_on_the_results": {"notes": ["Elastic constants in GPa (atoms relaxed under strains of about 1%, x along a and y in the plane of a and b): C₁₁ = 187, C₁₂ = 98.6, C₁₃ = 78.1, C₃₃ = 102, C₄₄ = 33.9, C₁₄ = 13.2.", "A polycrystal, by Hill's mean: bulk modulus 103 GPa, shear modulus 34.6 GPa, Young's modulus 93.3 GPa, Poisson's ratio 0.35."]}, "run_times": {"this_calculation": ["Our DFT code, PBEsol relaxation in a fixed cell for the elastic constants, 5 runs (10 atoms, 196 k-points): from 4 s (2 steps) to 29 s (5 steps) on 4 vCPUs (AMD EPYC), summing to 1.9 min."]}}